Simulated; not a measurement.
{"formula": "C11H11BrS3Si", "space_group": "P-1", "property": "refractive index and optical absorption", "method": {"name": "r²SCAN+rVV10 by independent particles, moved to HSE06's gap, without excitons, local fields, phonons or spin–orbit coupling", "program": "dft", "known_error": "In our tests on three crystals of molecules or rare-gas atoms the refractive index was 6 to 9% too high, partly because their relaxed cells are denser than the measured ones."}, "notes": ["Local fields, which are strong in a molecule or a molecular ion, would lower the index most along its bonds, and can halve the birefringence.", "The onsets rest on HSE06's gap, which is too narrow in such crystals, and leave out excitons, which lower a real edge and so take back much of that error, or reverse it. In our two tests, that gap lay 0.3 and 0.4 eV above the measured edge of absorption.", "Coordinates of k are in the reciprocal axes of the conventional cell.", "The remaining notes are on the crystal's structure and ground state.", "In a crystal of molecules, the gap in r²SCAN+rVV10 was typically 35 to 45% narrower than by G₀W₀ in our tests."], "structure": {"cell": {"a": 7.893, "b": 9.31, "c": 9.748, "alpha": 87.07, "beta": 80, "gamma": 68.42}, "sites": [["Si", "2i", 0.1378, 0.1928, 0.4281], ["C", "2i", 0.1123, 0.7257, 0.5864], ["C", "2i", 0.1646, 0.4558, 0.2653], ["C", "2i", 0.1729, 0.7486, 0.0224], ["C", "2i", 0.1756, 0.1461, 0.6117], ["C", "2i", 0.2344, 0.3428, 0.3588], ["C", "2i", 0.2469, 0.8433, 0.944], ["C", "2i", 0.2564, 0.015, 0.3161], ["C", "2i", 0.2826, 0.5376, 0.215], ["C", "2i", 0.2862, 0.6552, 0.1157], ["C", "2i", 0.4434, 0.4847, 0.274], ["C", "2i", 0.4487, 0.6846, 0.1036], ["H", "2i", 0.034, 0.4771, 0.2314], ["H", "2i", 0.1281, 0.7044, 0.6958], ["H", "2i", 0.1214, 0.2495, 0.6778], ["H", "2i", 0.1066, 0.0675, 0.656], ["H", "2i", 0.1797, 0.8066, 0.5476], ["H", "2i", 0.185, 0.6173, 0.5276], ["H", "2i", 0.1903, 0.924, 0.8654], ["H", "2i", 0.207, 0.9221, 0.3523], ["H", "2i", 0.2324, 0.04, 0.209], ["H", "2i", 0.3227, 0.0892, 0.617], ["H", "2i", 0.4059, 0.9699, 0.3137], ["S", "2i", 0.4028, 0.4237, 0.7862], ["S", "2i", 0.4473, 0.3378, 0.3881], ["S", "2i", 0.4612, 0.8208, 0.9814], ["Br", "2i", 0.054, 0.2654, 0.998]], "relaxed_in": "r²SCAN+rVV10", "starting_structure": "a measured one from the Crystallography Open Database"}, "values": {"refractive_index_at_long_wavelengths": 1.87, "electronic_permittivity": 3.49, "refractive_index_at_589_nm": 1.92, "refractive_index_at_589_nm_by_polarisation": {"at 46° from c": 1.63, "at 33° from a": 2.01, "at 37° from b": 2.09}, "birefringence_at_long_wavelengths": 0.408, "birefringence_at_589_nm": 0.467, "abbe_number": 21, "onset_of_direct_absorption_at_1_per_μm_eV": 4.28, "onset_above_band_gap_eV": 0.37, "onset_of_direct_absorption_at_10_per_μm_eV": 4.51, "direct_absorption_at_589_nm_per_μm": 0, "efficiency_of_an_ideal_solar_cell_0.5_μm_thick_by_direct_absorption_percent": 0.0}, "ground_state": {"method": "r²SCAN+rVV10", "program": "dft", "energy_above_hull_meV_per_atom": 231, "magnetic_order": "none"}, "notes_on_the_results": {"notes": ["Every transition is moved up by 0.82 eV, which makes the least direct gap 3.97 eV, as in HSE06. The band gap in HSE06 is 3.91 eV, and without phonons nothing is absorbed between the two.", "The transition across r²SCAN+rVV10's least direct gap, at a point near k = (0.5, 0.44, 0.14), is weak: its Kane energy 2|p|²/m is 0.02 eV, as a mean over polarisations. The first transition at that point whose mean Kane energy is 1 eV or more lies 0.79 eV higher.", "Direct absorption that is under 1 per μm, but can still matter in a thick piece, begins at the least direct gap of 3.97 eV.", "Some polarisation reaches 1 per μm at 4.18 eV, and at 4.42 eV all of them do, a spread of 0.25 eV. The first polarisation lies at 44° from b and the last at 49° from b, 87° apart.", "Up to 11 eV, the mean ε₂, smoothed by 0.1 eV, has peaks of 5.3 at 4.8 eV and 3.5 at 5.7 eV.", "The remaining notes are on the crystal's structure and ground state.", "Its volume ends 7% smaller than in the measured structure from which it began. The calculation leaves out thermal and zero-point expansion."]}, "run_times": {"this_property": ["HSE06 single point with band energies (54 atoms, 12 k-points, bands at 8 k-points): 43 s on 32 vCPUs (Intel Xeon).", "r²SCAN+rVV10 single point with independent-particle optics (54 atoms, 30 k-points, 231 bands, k·p interpolation between the k-points): 72 s on 16 vCPUs (Intel Xeon).", "r²SCAN+rVV10 single point with independent-particle optics (54 atoms, 30 k-points, 1 k-point for the optics, 80 empty bands): 21 s on 16 vCPUs (AMD EPYC).", "Together these used 48 vCPU-minutes."]}}